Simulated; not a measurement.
{"formula": "Ba5Sr5Bi6", "space_group": "Amm2", "property": "magnetic ground state among collinear orders", "method": {"name": "r²SCAN+rVV10", "program": "dft", "known_error": "On metals with no moment on V to Ni or in an f shell in our tests, it told rightly whether a magnet has a net moment or is an antiferromagnet in 4 of 7, gave moments to 7 of 18 that have no magnetic order, and made weak magnets' moments several times too large. Its competing phases and elements may have used any of our builds. Put on one zero, their energies agreed within 0.13 meV per atom in nine of ten, but about one magnetic run in fifty ended in another state."}, "notes": ["The moments are spins alone, and a site's is that within a sphere whose radius is about 0.4 of its atom's shortest bond.", "A label such as Ba1 counts that element's sites, in the structure's order.", "The values with spin–orbit coupling rest on a further run, with no atom moved and the spins started along c. All the others leave it out."], "caution": "Some of these results are doubtful; see the notes after them.", "structure": {"cell": {"a": 7.6, "b": 17.185, "c": 9.991}, "sites": [["Ba", "2a", 0, 0, 0], ["Ba", "4d", 0, 0.1254, 0.3805], ["Ba", "4e", 0.5, 0.1263, 0.1275], ["Sr", "2b", 0.5, 0, 0.511], ["Sr", "8f", 0.25, 0.1664, 0.7525], ["Bi", "2a", 0, 0, 0.6487], ["Bi", "2b", 0.5, 0, 0.8554], ["Bi", "4d", 0, 0.1974, 0.057], ["Bi", "4e", 0.5, 0.193, 0.4531]], "relaxed_in": "r²SCAN+rVV10", "starting_structure": "a calculated one from the Alexandria database"}, "values": {"magnetic_order": "ferromagnetic", "kind_of_order_is_decided_in_this_method": true, "net_moment_μB_per_formula_unit": 2.0, "magnetisation_T": 0.036, "site_moments_μB": {"Ba1": 0.07, "Ba2": 0.06, "Ba3": 0.07, "Sr1": 0.05}, "with_spin_orbit": {"net_spin_moment_μB_per_formula_unit": 1.96}, "without_it_on_the_same_k_points": {"net_spin_moment_μB_per_formula_unit": 1.98}, "list_of_orders": [{"order": "parallel spins", "energy_meV_per_magnetic_atom": 0}, {"order": "no moments", "energy_meV_per_magnetic_atom": 72}]}, "ground_state": {"method": "r²SCAN+rVV10", "program": "dft", "energy_above_hull_meV_per_atom": 9}, "notes_on_the_results": {"notes": ["By their coarse meshes of k-points, the list's energies can be several meV off.", "DFT often gives a metal weak moments that the real one lacks, so this one's may not be real.", "This is the lowest state found from seven collinear starts. The list's distances and energies, per magnetic atom, are from rougher runs with fewer k-points, on the structure relaxed from parallel spins. With the two compared states relaxed and with the full k-points, the best other state lies 69 meV per magnetic atom higher. Most of the moment lies outside the spheres of the atoms that count as magnetic, so these energies aren't couplings between those atoms' spins. The atoms that count as magnetic here are all of the Ba and 1/5 of the Sr.", "It is a half-metal, with its gap in the majority spin.", "The ground state's bands, in r²SCAN+rVV10, touch or overlap only slightly, and that functional can close a real gap."]}}